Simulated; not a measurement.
{"material": "amorphous Si₈₃B₁₇ oxide", "family": "silicate glasses and oxynitrides", "design": {"base": "Si", "second": "B", "second_percent": 17, "third": null, "third_percent": 0, "fourth": null, "fourth_percent": 0, "nitrogen": 0}, "nominal_atomic_percent": {"B": 5.83, "O": 65.69, "Si": 28.47}, "method": "One cell of this glass, which learned potentials quenched from the melt and DFT then relaxed. One cell's values scatter about the glass's. Springs kept the hot anions from pairing. So fast a quench leaves more disorder than a real glass has, and the composition may really crystallise or unmix. VASP then calculated the cells in r²SCAN+rVV10 at one k-point, without spin. A cell counts as relaxed if no force is over 0.15 eV/Å. A learned potential proposes how the ions follow a strain or a field, and directions in which it slides are pinned. That can leave one cell's modulus a fifth too high. The moduli are Voigt's averages, an upper bound. Neighbours are counted within 1.32 times the cation's usual distance to its three nearest anions, and their means are over the cations. The mean bond length averages each kind of bond's median. The formation energy is from the elements' crystals and molecules, whose runs had their own cutoff and k-meshes, with no correction. The electrons' responses are plain r²SCAN's. The spectrum is of independent electrons on a finer mesh, with the empty bands raised by HSE06's shift. Tauc's line is fitted where α is 30,000 to 200,000 per cm, and no gap is given where it ends well below the cells' lowest transitions. The index is at 633 nm, from ε∞ in a finite field, with that spectrum's dispersion.", "check_against_measurements": {"summary": "Against measurements on dense films and bulk glasses of oxides and oxynitrides, this method's mean error, and its root-mean-square error in a change, were: density 1% low and 5% (45 cases); Young's modulus 18% low and 21% (29 cases); index 1% high and 3% (34 cases); dielectric constant κ 3% low and 37% (76 cases); Tauc gap 13% low and 23% (31 cases, and 1 with no value). Over amorphous materials of all sorts, they were 1% high and 2% for 50 bond lengths, and 1% high and 13% for 53 coordination numbers. No formation energy or thermal conductivity was compared.", "properties": {"density": {"bar": "met", "least_change_taken_as_resolved": "12%"}, "Young's modulus": {"bar": "missed, with an error in a change of 21% (23% among films), against a bar of 11% and 64% for predicting no change", "least_change_taken_as_resolved": "26%"}, "refractive index": {"bar": "missed, with an error in a change of 4.1% among films, against a bar of 3.5% and 19% for predicting no change", "least_change_taken_as_resolved": "7%"}, "dielectric constant κ": {"bar": "missed, with an error in a change of 37% (45% among films), against a bar of 15% and 90% for predicting no change", "least_change_taken_as_resolved": "57%"}, "Tauc gap": {"bar": "missed, with an error in a change of 23%, against a bar of 9% and 39% for predicting no change", "least_change_taken_as_resolved": "26%"}, "mean bond length": {"bar": "missed, with an error in a change of 2.7% among films, against a bar of 2% and 22% for predicting no change", "least_change_taken_as_resolved": "4%"}, "mean coordination number": {"bar": "missed, with an error in a change of 13% (15% among films), against a bar of 10% and 69% for predicting no change", "least_change_taken_as_resolved": "17%"}}}, "atoms_in_the_cell": {"B": 6, "O": 65, "Si": 28}, "density_g_per_cm3": 2.15, "youngs_modulus_gpa": 59.773, "mean_coordination": 3.824, "mean_bond_length_angstrom": 1.583, "formation_energy_ev_per_atom": -2.911, "static_dielectric_constant": 3.663, "refractive_index": 1.459, "tauc_gap_ev": 8.609, "bulk_modulus_gpa": 39.53, "shear_modulus_gpa": 23.948, "electronic_dielectric_constant": 2.107, "hse06_gap_between_levels_at_gamma_ev": 7.494, "failures": [], "structure_from_the_learned_potential": {"cubic_cell_side_angstrom": 11.345, "positions_angstrom": {"B": [[10.14, 5.094, 3.801], [1.969, 2.376, 5.772], [10.93, 0.28, 8.283], [9.39, 10.25, 3.769], [5.846, 7.397, 3.817], [8.345, 0.57, 11.304]], "O": [[4.504, 1.86, 0.067], [6.779, 8.565, 9.099], [0.06, 5.276, 4.262], [9.797, 8.424, 10.071], [5.386, 1.243, 6.276], [10.876, 6.248, 9.007], [1.418, 0.56, 3.291], [3.476, 6.436, 11.287], [7.177, 1.269, 11.126], [6.435, 6.515, 7.516], [0.936, 3.984, 8.967], [1.846, 8.792, 7.379], [5.535, 6.908, 5.046], [5.411, 1.413, 9.09], [1.388, 7.291, 5.249], [5.399, 10.763, 10.853], [0.177, 1.488, 8.485], [6.855, 8.837, 0.958], [2.095, 6.367, 8.528], [0.492, 5.292, 6.768], [8.459, 10.146, 2.762], [5.761, 6.248, 10.051], [2.623, 5.043, 5.212], [5.273, 6.794, 2.732], [10.986, 9.971, 0.442], [4.249, 4.324, 3.27], [10.44, 1.723, 3.161], [8.652, 9.281, 7.431], [9.179, 4.358, 4.44], [5.084, 3.878, 5.723], [5.726, 10.471, 2.212], [10.851, 8.846, 6.196], [7.153, 2.672, 4.614], [8.972, 10.349, 5.063], [8.29, 6.383, 9.368], [10.871, 3.048, 0.932], [6.846, 4.835, 3.171], [2.181, 2.53, 7.097], [10.711, 10.209, 3.465], [1.627, 8.294, 11.318], [6.949, 11.106, 7.952], [1.575, 9.872, 4.935], [1.251, 3.184, 2.856], [3.448, 8.387, 9.465], [11.132, 7.692, 1.757], [9.872, 6.129, 0.06], [0.772, 5.298, 1.255], [8.634, 10.754, 10.628], [2.25, 3.256, 0.495], [6.726, 8.428, 3.69], [9.808, 5.587, 2.571], [6.103, 8.979, 6.628], [5.365, 4.885, 0.953], [1.551, 9.538, 2.27], [8.421, 3.013, 2.258], [10.387, 11.328, 7.062], [9.297, 1.026, 0.811], [7.041, 2.55, 7.308], [4.131, 8.861, 0.642], [4.089, 4.144, 10.16], [4.008, 7.402, 7.067], [2.547, 2.028, 9.597], [3.016, 2.525, 4.889], [0.718, 2.143, 5.262], [10.881, 10.715, 9.294]], "Si": [[9.742, 2.225, 1.775], [7.023, 9.468, 2.486], [7.905, 3.717, 3.622], [0.973, 3.698, 1.344], [6.201, 1.169, 7.712], [0.646, 8.89, 1.104], [3.755, 3.969, 4.769], [9.727, 9.971, 6.453], [6.166, 2.671, 5.896], [3.358, 2.816, 10.755], [0.761, 5.468, 8.345], [5.409, 5.183, 2.528], [5.529, 7.457, 6.556], [6.818, 6.92, 9.045], [2.844, 7.743, 8.114], [5.644, 1.0, 10.638], [1.092, 8.707, 5.948], [5.468, 9.735, 0.738], [1.155, 5.702, 5.362], [0.98, 10.379, 3.517], [0.634, 1.92, 3.65], [10.756, 6.174, 1.397], [9.716, 6.817, 9.958], [10.058, 9.963, 10.458], [3.18, 7.997, 11.02], [4.691, 5.432, 10.933], [7.097, 9.509, 7.8], [1.427, 2.496, 8.531]]}}, "structure_relaxed_by_dft": {"cubic_cell_side_angstrom": 11.345, "positions_angstrom": {"B": [[10.135, 5.093, 3.809], [1.978, 2.38, 5.778], [10.932, 0.283, 8.279], [9.397, 10.24, 3.763], [5.84, 7.396, 3.813], [8.348, 0.565, 11.302]], "O": [[4.501, 1.857, 0.075], [6.764, 8.57, 9.108], [0.054, 5.277, 4.27], [9.819, 8.426, 10.062], [5.38, 1.243, 6.274], [10.868, 6.243, 8.993], [1.425, 0.568, 3.283], [3.472, 6.427, 11.288], [7.174, 1.258, 11.127], [6.448, 6.524, 7.512], [0.944, 3.986, 8.975], [1.848, 8.792, 7.381], [5.53, 6.913, 5.048], [5.411, 1.419, 9.094], [1.389, 7.297, 5.244], [5.391, 10.76, 10.849], [0.185, 1.491, 8.466], [6.857, 8.831, 0.945], [2.091, 6.375, 8.55], [0.514, 5.296, 6.77], [8.47, 10.135, 2.75], [5.749, 6.245, 10.041], [2.624, 5.048, 5.19], [5.265, 6.789, 2.729], [10.995, 9.976, 0.445], [4.256, 4.318, 3.263], [10.445, 1.731, 3.162], [8.64, 9.274, 7.432], [9.174, 4.348, 4.44], [5.082, 3.887, 5.727], [5.736, 10.473, 2.204], [10.852, 8.844, 6.205], [7.14, 2.665, 4.607], [8.972, 10.333, 5.058], [8.285, 6.393, 9.384], [10.875, 3.056, 0.938], [6.848, 4.837, 3.168], [2.193, 2.544, 7.103], [10.722, 10.218, 3.464], [1.623, 8.282, 11.329], [6.946, 11.112, 7.954], [1.572, 9.883, 4.943], [1.253, 3.195, 2.864], [3.45, 8.393, 9.475], [11.129, 7.702, 1.775], [9.891, 6.137, 0.059], [0.776, 5.309, 1.27], [8.639, 10.747, 10.628], [2.253, 3.262, 0.499], [6.728, 8.423, 3.677], [9.807, 5.593, 2.577], [6.086, 8.985, 6.638], [5.366, 4.878, 0.944], [1.562, 9.538, 2.276], [8.422, 3.008, 2.258], [10.376, 11.319, 7.064], [9.303, 1.026, 0.806], [7.034, 2.556, 7.307], [4.131, 8.854, 0.649], [4.087, 4.135, 10.153], [4.006, 7.388, 7.081], [2.542, 2.015, 9.606], [3.021, 2.53, 4.886], [0.725, 2.143, 5.265], [10.886, 10.727, 9.298]], "Si": [[9.744, 2.222, 1.772], [7.03, 9.465, 2.478], [7.9, 3.71, 3.62], [0.978, 3.707, 1.35], [6.196, 1.174, 7.712], [0.648, 8.893, 1.113], [3.759, 3.973, 4.763], [9.718, 9.962, 6.455], [6.159, 2.673, 5.894], [3.355, 2.81, 10.757], [0.763, 5.468, 8.35], [5.412, 5.182, 2.52], [5.522, 7.456, 6.558], [6.815, 6.924, 9.049], [2.844, 7.745, 8.125], [5.641, 0.997, 10.642], [1.093, 8.711, 5.95], [5.467, 9.731, 0.734], [1.158, 5.707, 5.355], [0.988, 10.387, 3.519], [0.638, 1.926, 3.652], [10.757, 6.184, 1.407], [9.722, 6.821, 9.956], [10.07, 9.965, 10.458], [3.178, 7.991, 11.028], [4.687, 5.424, 10.927], [7.086, 9.514, 7.807], [1.432, 2.497, 8.532]]}}, "run_times": ["melt and quench on the learned potential PET-MAD-S 1.6 (with VASP's single points, to correct its pressure), 3 runs (99 to 102 atoms): 2,491 to 2,743 s each on 4 vCPUs (Intel Xeon).", "r²SCAN+rVV10 relaxation in VASP, 6 runs (99 to 102 atoms): 306 to 498 s each on 16 vCPUs (AMD EPYC).", "r²SCAN response to a field in VASP, 4 runs (99 to 102 atoms): 847 to 1,536 s each on 16 vCPUs (AMD EPYC).", "r²SCAN+rVV10 force constants in VASP, 4 runs (99 to 102 atoms): 443 to 759 s each on 16 vCPUs (AMD EPYC, Intel Xeon).", "r²SCAN+rVV10 elastic constants in VASP, 6 runs (99 to 102 atoms): 660 to 1,003 s each on 16 vCPUs (AMD EPYC, Intel Xeon).", "HSE06 levels in VASP, 4 runs (99 to 102 atoms): 112 to 170 s each on 16 vCPUs (AMD EPYC).", "r²SCAN optical spectrum in VASP, 4 runs (99 to 102 atoms): 359 to 588 s each on 16 vCPUs (AMD EPYC, Intel Xeon).", "melt and quench on the learned potential PET-MAD-S 1.6, 3 runs (102 atoms): 3,012 to 5,733 s each on 4 vCPUs (AMD EPYC, Intel Xeon).", "r²SCAN response to a field in VASP (again, by damped steps, as the Born charges had missed their sum rule), 3 runs (102 atoms): 1,572 to 2,538 s each on 16 vCPUs (AMD EPYC)."]}